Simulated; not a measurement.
{"formula": "CaGa2Ge", "space_group": "Pnma", "property": "electric field gradients and quadrupole couplings", "method": {"name": "r²SCAN", "program": "dft", "known_error": "In our tests on 74 crystals, 83 quadrupole couplings of various elements lay typically 10% from the measured ones, and within 25% four times in five, though small ones can be far off."}, "notes": ["The gradients are for atoms at rest. Vzz is the tensor's principal value of largest size. A coupling is the size of eQVzz/h, for the isotope's tabulated quadrupole moment Q (Stone, IAEA, INDC(NDS)-0833, 2021). A site's number counts its element's sites in the structure's order."], "caution": "Some of these results are doubtful; see the notes after them.", "structure": {"cell": {"a": 7.235, "b": 4.315, "c": 10.873}, "sites": [["Ca", "4c", 0.1285, 0.25, 0.1378], ["Ga", "4c", 0.0393, 0.25, 0.6467], ["Ga", "4c", 0.1729, 0.25, 0.8567], ["Ge", "4c", 0.159, 0.25, 0.4265]], "relaxed_in": "r²SCAN", "starting_structure": "a calculated one from the Alexandria database"}, "values": {"sites": {"Ca": {"Vzz_1e21_V_per_m2": -0.76, "asymmetry": 0.74, "isotope": "43Ca", "quadrupole_coupling_size_MHz": 0.748, "highest_NQR_line_MHz": 0.151}, "Ga1": {"Vzz_1e21_V_per_m2": 4.42, "asymmetry": 0.85, "Vzz_axis": "along b", "isotope": "69Ga", "quadrupole_coupling_size_MHz": 18.3, "highest_NQR_line_MHz": 10.2}, "Ga2": {"Vzz_1e21_V_per_m2": -4.58, "asymmetry": 0.56, "Vzz_axis": "at 40° to its shortest bond (to Ga)", "isotope": "69Ga", "quadrupole_coupling_size_MHz": 18.9, "highest_NQR_line_MHz": 9.95}, "Ge": {"Vzz_1e21_V_per_m2": 4.85, "asymmetry": 0.58, "isotope": "73Ge", "quadrupole_coupling_size_MHz": 23.0, "highest_NQR_line_MHz": 3.73}}}, "ground_state": {"method": "r²SCAN", "program": "dft", "energy_above_hull_meV_per_atom": 103, "magnetic_order": "none"}, "notes_on_the_results": {"notes": ["By Löwdin's projections, Ga1's p orbital along the axis of Vzz holds 0.69 electrons, and the two across it 0.73 each on average; Ga2's p orbital along the axis of Vzz holds 0.91 electrons, and the two across it 0.71 each on average. These counts move charge from anions to cations, so they compare only between sites with like neighbours, and to about 0.03 electron. In our tests an imbalance of under 0.2 electron followed the gradient poorly.", "At Ca and Ge, a coarser mesh of k-points may change the gradient by up to a quarter, or by 0.04 × 10²¹ V/m² where it is small.", "Where the asymmetry is near 1, Vzz's sign and axis say little."]}, "run_times": {"this_property": ["r²SCAN single point with electric field gradients, 2 runs (16 atoms): 17 s (270 k-points) and 36 s (600 k-points) on 16 vCPUs (Intel Xeon).", "r²SCAN single point (16 atoms, 270 k-points): 23 s on 16 vCPUs (Intel Xeon).", "Together these used 20 vCPU-minutes."]}}